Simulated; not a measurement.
{"material": "amorphous Si₄₂N₃₉H₁₉ at 2.081 g/cm³", "family": "covalent amorphous films", "design": {"base": "Si", "second": "N", "second_percent": 39, "third": "H", "third_percent": 19, "fourth": null, "fourth_percent": 0, "packing": 77}, "nominal_atomic_percent": {"H": 19.0, "N": 39.0, "Si": 42.0}, "method": "One cell of this glass, which learned potentials quenched from the melt and DFT then relaxed. One cell's values scatter about the glass's. Springs hindered gas molecules from forming while it was hot, and where there is Si they also hinder any O from bonding to C or H. The density is an input. So fast a quench leaves far more dangling bonds than a real film has, and the composition may really crystallise or unmix. VASP then calculated the cells in r²SCAN+rVV10 at one k-point, without spin. A cell counts as relaxed if no force is over 0.15 eV/Å. A learned potential proposes how the ions follow a strain or a field, and directions in which it slides are pinned. That can leave one cell's modulus a fifth too high. The moduli are Voigt's averages, an upper bound. Neighbours are counted within 0.4 Å of the sum of their covalent radii but not across four-membered rings, and their means are over the atoms other than hydrogen. The mean bond length averages each kind of bond's median, and leaves out bonds to hydrogen. The formation energy is from the elements' crystals and molecules, whose runs had their own cutoff and k-meshes, with no correction. The electrons' responses are plain r²SCAN's. The spectrum is of independent electrons on a finer mesh, with the empty bands raised by HSE06's shift. The index is at 633 nm, from ε∞ in a finite field, with that spectrum's dispersion. A defect's absorption can pull a cell's index below √ε∞.", "check_against_measurements": {"summary": "Against measurements on deposited films, at their measured densities, this method's mean error, and its root-mean-square error in a change, were: Young's modulus 15% high and 31% (9 cases, and 4 with no value); index 31% high and 76% (10 cases, and 7 with no value); dielectric constant κ 4% low and 23% (13 cases, and 1 with no value). Over amorphous materials of all sorts, they were 1% high and 2% for 50 bond lengths, and 1% high and 13% for 53 coordination numbers. The index did no better than predicting no change. No formation energy or thermal conductivity was compared.", "properties": {"Young's modulus": {"bar": "missed, with an error in a change of 31%, against a bar of 22% and 143% for predicting no change", "least_change_taken_as_resolved": "37%"}, "dielectric constant κ": {"bar": "missed, with an error in a change of 23%, against a bar of 15% and 40% for predicting no change", "least_change_taken_as_resolved": "27%"}, "mean bond length": {"bar": "missed, with an error in a change of 2.7% among films, against a bar of 2% and 22% for predicting no change", "least_change_taken_as_resolved": "4%"}, "mean coordination number": {"bar": "missed, with an error in a change of 13% (15% among films), against a bar of 10% and 69% for predicting no change", "least_change_taken_as_resolved": "17%"}}, "failed": {"refractive index": "an error in a change of 76%, against a bar of 3.5% and 18% for predicting no change"}}, "atoms_in_the_cell": {"H": 22, "N": 46, "Si": 49}, "density_g_per_cm3": 2.081, "youngs_modulus_gpa": 104.954, "mean_coordination": 3.474, "mean_bond_length_angstrom": 1.817, "formation_energy_ev_per_atom": -0.662, "pressure_gpa": -3.905, "static_dielectric_constant": 6.488, "refractive_index": 2.11, "bulk_modulus_gpa": 57.472, "shear_modulus_gpa": 43.89, "electronic_dielectric_constant": 3.951, "hse06_gap_between_levels_at_gamma_ev": 1.421, "failures": [], "structure_from_the_learned_potential": {"cubic_cell_side_angstrom": 11.769, "positions_angstrom": {"H": [[0.431, 9.326, 10.333], [9.887, 10.95, 2.622], [3.279, 8.431, 1.232], [1.657, 2.06, 9.727], [4.801, 9.286, 4.347], [10.428, 11.302, 6.963], [4.237, 3.704, 9.426], [4.255, 6.957, 4.486], [4.62, 1.396, 9.159], [9.012, 3.352, 1.135], [6.563, 9.438, 2.262], [2.706, 6.503, 2.626], [5.307, 2.498, 11.197], [7.116, 7.789, 4.003], [6.109, 0.044, 10.171], [11.236, 1.09, 1.54], [10.573, 11.61, 4.988], [6.675, 8.659, 6.182], [4.865, 7.905, 10.637], [0.49, 10.77, 0.902], [8.106, 6.625, 5.576], [4.892, 0.434, 2.602]], "N": [[11.079, 6.611, 3.803], [11.45, 0.218, 9.136], [8.819, 4.591, 10.286], [6.534, 4.461, 5.533], [10.013, 11.477, 11.323], [2.22, 3.581, 3.049], [8.113, 4.345, 3.367], [1.327, 0.026, 6.866], [4.383, 6.106, 0.659], [9.708, 4.547, 5.717], [0.727, 4.51, 5.238], [7.985, 7.146, 11.228], [5.122, 4.294, 3.013], [4.895, 5.757, 7.568], [0.493, 1.759, 4.479], [3.111, 6.191, 9.837], [10.688, 2.349, 10.254], [9.669, 8.939, 0.839], [1.581, 6.623, 0.318], [9.446, 5.907, 1.498], [7.656, 5.369, 7.826], [6.653, 2.149, 3.799], [8.952, 2.997, 7.908], [6.883, 7.875, 8.651], [1.981, 5.478, 7.494], [6.758, 2.873, 9.013], [6.492, 10.638, 7.861], [2.306, 2.665, 6.626], [3.623, 4.638, 5.34], [9.168, 1.937, 4.631], [7.117, 1.278, 6.68], [6.031, 5.633, 10.082], [7.772, 9.876, 10.485], [4.104, 2.047, 4.558], [11.103, 4.519, 8.322], [9.812, 8.703, 9.813], [8.431, 0.525, 9.113], [4.187, 0.336, 6.685], [0.488, 7.029, 9.223], [11.435, 6.754, 6.587], [6.859, 4.838, 0.82], [0.22, 4.882, 10.864], [11.158, 2.024, 6.675], [11.758, 9.361, 7.768], [10.876, 3.919, 3.213], [6.316, 11.684, 4.851]], "Si": [[5.336, 1.022, 3.869], [10.646, 4.097, 10.041], [5.123, 4.691, 1.331], [0.673, 3.371, 3.895], [3.756, 8.694, 7.274], [3.96, 2.097, 6.326], [0.094, 8.456, 6.269], [3.731, 3.634, 3.921], [8.066, 8.272, 9.888], [1.426, 6.231, 10.429], [0.753, 5.111, 0.75], [4.596, 6.456, 10.745], [5.007, 4.369, 6.442], [9.44, 3.595, 4.156], [9.674, 9.484, 2.545], [0.326, 5.912, 7.938], [2.98, 6.988, 1.266], [11.273, 8.43, 3.969], [6.556, 3.842, 3.906], [9.942, 0.738, 9.887], [11.451, 8.579, 9.306], [0.447, 1.38, 10.233], [8.711, 7.456, 1.002], [6.111, 8.978, 7.523], [7.526, 1.285, 4.993], [3.849, 8.308, 4.944], [5.198, 2.631, 9.723], [9.438, 9.869, 11.143], [5.944, 11.735, 6.581], [6.322, 6.223, 8.471], [11.212, 5.695, 5.261], [2.146, 4.374, 6.21], [7.176, 11.111, 9.454], [8.01, 4.052, 8.867], [10.898, 5.542, 2.401], [2.567, 3.612, 1.302], [10.372, 3.453, 7.167], [11.681, 11.117, 7.695], [3.32, 6.408, 8.102], [1.73, 9.242, 4.753], [7.47, 5.517, 11.072], [7.576, 8.47, 2.771], [11.536, 0.194, 0.4], [1.031, 1.623, 6.244], [10.686, 1.289, 5.115], [7.794, 1.787, 8.132], [2.822, 10.896, 6.535], [8.347, 4.55, 1.67], [7.972, 5.285, 6.144]]}}, "structure_relaxed_by_dft": {"cubic_cell_side_angstrom": 11.769, "positions_angstrom": {"H": [[0.47, 9.341, 10.361], [9.778, 10.941, 2.671], [3.234, 8.453, 1.287], [1.693, 2.014, 9.771], [4.87, 9.3, 4.328], [10.408, 11.288, 6.958], [4.24, 3.7, 9.522], [4.371, 6.949, 4.504], [4.636, 1.407, 9.108], [9.038, 3.328, 1.16], [6.537, 9.362, 2.223], [2.763, 6.497, 2.666], [5.347, 2.376, 11.209], [7.057, 7.667, 3.929], [6.079, 0.048, 10.156], [11.2, 1.084, 1.541], [10.507, 11.605, 4.99], [6.717, 8.686, 6.164], [4.89, 7.958, 10.566], [0.469, 10.755, 0.885], [8.126, 6.648, 5.558], [4.87, 0.492, 2.546]], "N": [[11.101, 6.615, 3.796], [11.436, 0.237, 9.13], [8.828, 4.595, 10.279], [6.535, 4.483, 5.527], [10.009, 11.487, 11.326], [2.184, 3.625, 3.087], [8.106, 4.371, 3.362], [1.307, 0.023, 6.861], [4.461, 6.207, 0.674], [9.698, 4.565, 5.727], [0.7, 4.505, 5.275], [8.006, 7.137, 11.212], [5.096, 4.344, 3.016], [4.903, 5.768, 7.573], [0.455, 1.758, 4.497], [3.126, 6.23, 9.842], [10.693, 2.352, 10.251], [9.639, 8.956, 0.853], [1.624, 6.577, 0.348], [9.469, 5.899, 1.496], [7.668, 5.386, 7.821], [6.635, 2.192, 3.787], [8.94, 3.01, 7.894], [6.912, 7.885, 8.635], [1.986, 5.489, 7.505], [6.76, 2.886, 9.02], [6.481, 10.646, 7.848], [2.291, 2.672, 6.613], [3.617, 4.656, 5.355], [9.138, 1.972, 4.664], [7.091, 1.292, 6.691], [6.04, 5.657, 10.08], [7.782, 9.881, 10.46], [4.093, 2.086, 4.54], [11.106, 4.52, 8.327], [9.836, 8.702, 9.843], [8.415, 0.535, 9.111], [4.161, 0.333, 6.654], [0.498, 7.031, 9.241], [11.432, 6.756, 6.599], [6.872, 4.824, 0.807], [0.24, 4.875, 10.876], [11.138, 2.026, 6.684], [11.75, 9.359, 7.788], [10.87, 3.93, 3.235], [6.287, 11.736, 4.839]], "Si": [[5.313, 1.07, 3.824], [10.658, 4.103, 10.057], [5.029, 4.638, 1.27], [0.677, 3.372, 3.9], [3.78, 8.677, 7.247], [3.933, 2.095, 6.287], [0.109, 8.449, 6.296], [3.694, 3.689, 3.893], [8.09, 8.271, 9.884], [1.436, 6.23, 10.462], [0.874, 5.003, 0.771], [4.62, 6.512, 10.763], [5.006, 4.405, 6.427], [9.427, 3.622, 4.157], [9.651, 9.463, 2.569], [0.33, 5.914, 7.952], [3.017, 6.988, 1.294], [11.303, 8.432, 3.963], [6.529, 3.891, 3.877], [9.928, 0.753, 9.89], [11.476, 8.587, 9.338], [0.45, 1.374, 10.25], [8.725, 7.439, 0.988], [6.136, 8.977, 7.508], [7.488, 1.338, 4.994], [3.936, 8.302, 4.919], [5.216, 2.613, 9.751], [9.439, 9.883, 11.154], [5.929, 11.749, 6.568], [6.336, 6.233, 8.474], [11.204, 5.701, 5.263], [2.136, 4.386, 6.213], [7.161, 11.113, 9.449], [8.015, 4.066, 8.865], [10.952, 5.531, 2.381], [2.47, 3.218, 1.241], [10.371, 3.462, 7.172], [11.66, 11.115, 7.707], [3.324, 6.424, 8.11], [1.793, 9.141, 4.804], [7.468, 5.511, 11.078], [7.553, 8.412, 2.75], [11.532, 0.199, 0.396], [1.01, 1.631, 6.245], [10.652, 1.288, 5.122], [7.789, 1.805, 8.132], [2.796, 10.885, 6.523], [8.352, 4.539, 1.657], [7.971, 5.308, 6.139]]}}, "run_times": ["melt and quenches on learned NEPs in LAMMPS, and an anneal on PET-MAD-S 1.6, 6 runs (114 to 117 atoms): 3,405 to 7,269 s each on 4 vCPUs (AMD EPYC, Intel Xeon).", "r²SCAN+rVV10 relaxation in VASP, 6 runs (114 to 117 atoms): 596 to 3,532 s each on 16 vCPUs (AMD EPYC, Intel Xeon).", "r²SCAN response to a field in VASP, 4 runs (114 to 117 atoms): 927 to 1,803 s each on 16 vCPUs (AMD EPYC, Intel Xeon).", "r²SCAN response to a field in VASP (again, by damped steps, as the Born charges had missed their sum rule), 4 runs (114 to 117 atoms): 2,874 to 10,076 s each on 16 vCPUs (AMD EPYC).", "r²SCAN+rVV10 force constants in VASP, 4 runs (114 to 117 atoms): 700 to 1,203 s each on 16 vCPUs (AMD EPYC, Intel Xeon).", "r²SCAN+rVV10 elastic constants in VASP, 6 runs (114 to 117 atoms): 1,250 to 2,922 s each on 16 vCPUs (AMD EPYC, Intel Xeon).", "HSE06 levels in VASP, 4 runs (114 to 117 atoms): 100 to 144 s each on 16 vCPUs (AMD EPYC, Intel Xeon).", "r²SCAN optical spectrum in VASP, 4 runs (114 to 117 atoms): 368 to 759 s each on 16 vCPUs (AMD EPYC, Intel Xeon)."]}